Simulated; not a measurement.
{"formula": "Sr2(CN2)ICl", "space_group": "Cm", "property": "refractive index and optical absorption", "method": {"name": "r²SCAN by independent particles, moved to HSE06's gap, without excitons, local fields, phonons or spin–orbit coupling", "program": "dft", "known_error": "In our tests on 54 crystals with direct gaps over 1.2 eV, it missed the refractive index measured below the gap by 3% on average, while Abbe numbers were about a quarter too high, and absorption near the edge was often only half the measured."}, "notes": ["Local fields, which are strong in a molecule or a molecular ion, would lower the index most along its bonds, and can halve the birefringence. If p, d or f levels of I form a band edge, spin–orbit coupling mixes them, which can shrink the spread between polarisations.", "The onsets rest on HSE06's gap, which is too narrow in such halides, and leave out excitons, which lower a real edge and so take back part of that error. In our tests on five, that gap lay from 1.5 eV under the measured edge of absorption to 0.3 above it.", "The remaining notes are on the crystal's structure and ground state.", "The gap in r²SCAN is typically 20 to 30% too narrow, by our tests."], "caution": "Some of these results are doubtful; see the notes after them.", "structure": {"cell": {"a": 9.608, "b": 4.33, "c": 8.519, "beta": 96.26}, "sites": [["Sr", "2a", 0, 0, 0], ["Sr", "2a", 0.3714, 0, 0.6154], ["C", "2a", 0.683, 0, 0.8189], ["N", "2a", 0.5655, 0, 0.8638], ["N", "2a", 0.8002, 0, 0.7742], ["I", "2a", 0.3195, 0, 0.1997], ["Cl", "2a", 0.0616, 0, 0.5308]], "relaxed_in": "r²SCAN", "starting_structure": "a calculated one from the Open Quantum Materials Database"}, "values": {"refractive_index_at_long_wavelengths": 1.81, "electronic_permittivity": 3.27, "refractive_index_at_589_nm": 1.84, "refractive_index_at_589_nm_by_polarisation": {"along b": 1.76, "at 23° from c": 1.77, "at 17° from a": 2.0}, "birefringence_at_long_wavelengths": 0.213, "birefringence_at_589_nm": 0.233, "abbe_number": 31, "onset_of_direct_absorption_at_1_per_μm_eV": 5.63, "onset_above_band_gap_eV": 0.38, "onset_of_direct_absorption_at_10_per_μm_eV": 5.85, "direct_absorption_at_589_nm_per_μm": 0, "efficiency_of_an_ideal_solar_cell_0.5_μm_thick_by_direct_absorption_percent": 0.0}, "ground_state": {"method": "r²SCAN", "program": "dft", "energy_above_hull_meV_per_atom": 15, "magnetic_order": "none"}, "notes_on_the_results": {"notes": ["Every transition is moved up by 0.53 eV, which makes the least direct gap 5.41 eV, as in HSE06. The band gap in HSE06 is 5.24 eV, and without phonons nothing is absorbed between the two.", "The transition across r²SCAN's least direct gap, at Γ, is allowed: its Kane energy 2|p|²/m is 1.02 eV, as a mean over polarisations.", "Some polarisation reaches 1 per μm at 5.44 eV, and at 5.73 eV all of them do, a spread of 0.29 eV. The first polarisation lies along b and the last at 36° from c, 90° apart.", "Up to 12 eV, the mean ε₂, smoothed by 0.1 eV, has peaks of 5.0 at 7.1 eV and 5.4 at 7.8 eV.", "Spin–orbit coupling, which is left out, narrows the least direct gap by 0.15 eV, and may move the onsets by as much."]}, "run_times": {"this_property": ["HSE06 single point with band energies (7 atoms, 30 k-points, bands at 5 k-points): 15 s on 16 vCPUs (Intel Xeon).", "r²SCAN single point with independent-particle optics (7 atoms, 98 k-points, 72 bands, k·p interpolation between the k-points): 44 s on 4 vCPUs (Intel Xeon).", "r²SCAN single point with independent-particle optics (7 atoms, 98 k-points, 1 k-point for the optics, 29 empty bands): 19 s on 4 vCPUs (Intel Xeon).", "Together these used 8.2 vCPU-minutes."]}}